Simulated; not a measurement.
{"step": "TaH3(Cp)* → TaH3* + (Cp)*", "abbreviations": {"Cp": "cyclopentadienyl, C5H5"}, "face": "TaSi₂(10-12)", "about": "Part of a network of reactions for the thermal atomic layer deposition of TaSi2 on itself. The slab was cut from the crystal at rev-vdW-DF2's lattice (a = 4.800, c = 6.586 Å), and is 7.6 Å thick, with its lowest 52% of atoms held and Si outermost. In rev-vdW-DF2 it had the lowest surface energy of 24 endings of 6 low-index faces that aren't polar, each in its smallest cell, at chemical potentials midway between those of the film's equilibria with its two neighbouring solids. In rev-vdW-DF2's tests of this slab with Cl, CO and an adatom, a finer k-mesh than the energies' moved an energy of adsorption by up to 0.009 eV (0.6%), a wider cell (where the site was the same) by 0.01 eV (0.7%), and more held layers by 0.06 eV (3.8%), where the percentages are of those energies' mean size.", "method": "Plane-wave PAW DFT in our DFT code. rev-vdW-DF2 made the structures and vibrations, from starts that learned potentials proposed, and r²SCAN+rVV10, optB88-vdW and RPBE are single points on those structures. optB88-vdW is close kin to rev-vdW-DF2, so their agreement shows little, and RPBE has no dispersion, so it binds large fragments too weakly. A star marks what is adsorbed. Each fragment is alone in its cell on a clean face, where a film that grows is crowded and rough. Energies are electronic, with no zero-point energy unless they say so. The slab is Ta27Si60, with its lowest 45 atoms held, in a cell of 1.53 nm² by 25 Å, with a dipole correction. Its k-mesh is 2×2 shifted for structures and 3×3 shifted for energies, which are extrapolated from a Gaussian smearing of 0.2 eV. Each energy had a search for lower electronic states. rev-vdW-DF2's also tested for a magnet, and the other methods have spin only where it found one. Wavenumbers are with the slab held still, so by the reduced mass the stretch of a bond to one of its atoms is too low, by up to about half where that atom is much the lighter. Reactants and products are each at their lowest found, and apart, from runs that aren't among those timed here. Atoms count as bonded within 1.22 times the sum of their covalent radii plus 0.1 Å, and hollows of different stacking aren't told apart.", "search": "The learned potential PET-MAD began 32 scans, and refined the lowest, which it also tried at 24 other places. Another learned potential climbed from 32 copies of the lowest tops. DFT tried 1 of the lowest paths, and a lower one may exist. Moves between sites and conformers are taken to be faster than the step. One calculator jumped between all these structures, which is the likely cause of any warning on its trajectory's energy.", "known_errors": ["Against 15 barriers of small molecules on Ru, Rh, Ir and NiAl, derived from measurements (three are those of functionals that match molecular beams, one of them RPBE), the mean absolute error was 0.41 eV (46% of the mean size) in rev-vdW-DF2, 0.50 (55%) in r²SCAN+rVV10, 0.35 (39%) in optB88-vdW and 0.16 (18%) in RPBE. On average rev-vdW-DF2 put the 7 from the gas 0.56 eV (77%) too low, the 5 splittings on the surface 0.29 eV (31%) too low and the 3 recombinations 0.28 eV (22%) too high. In rev-vdW-DF2, 29 differences between them of over 0.2 eV (0.87 on average) were 58% off, and 86% had the right sign. So rev-vdW-DF2 missed our pass mark (0.2 eV and 25%, with differences under 50% off and 85% right in sign). RPBE met it. Trends between faces are barely tested. No measured case had a halogen, a precursor or a large ligand, or was on Mo or a silicide.", "In all 26 whole reactions that were checked against tabulated enthalpies (of metal halides, carbonyls and RuO₄), all four methods put the way from the gaseous precursor to the film too far uphill, by a mean 1.6 to 1.9 eV a molecule (47% to 57% of the mean size). Their spread doesn't show this error, and how it's shared among the steps is unknown.", "A random 162 steps were searched again on PET-MAD alone, about three times as hard and from another seed. In rev-vdW-DF2 its top was over 0.1 eV lower (about 14% of a typical barrier) in 24, and that much higher in 11. Only 10 of the lower ones were converged saddles that lead to the products, and those were at most 0.5 eV lower.", "As a test of the program alone, VASP made r²SCAN+rVV10 single points on the same structures for 1099 steps of smaller fragments without spin. Its barriers differed from our DFT code's by a mean 0.004 eV (0.6% of their mean size), and by at most 0.03."], "outcome": "The top is a saddle that was converged on DFT's forces, with a negative curvature along its mode. DFT relaxations from its two sides gave the structures before and after it. Those could stop at 0.05 eV/Å, so either may be a shelf and no true minimum. It's the highest point of a path of several stages, not all of which DFT followed.", "top_above_the_reactants_eV": {"rev-vdW-DF2": 2.5, "r²SCAN+rVV10": 2.82, "optB88-vdW": 2.42, "RPBE": 2.68, "range": "0.40 eV, 15% of their mean size (0.40 eV without RPBE)"}, "reaction_energy_eV": {"rev-vdW-DF2": 1.46, "r²SCAN+rVV10": 1.52, "optB88-vdW": 1.39, "RPBE": 1.49, "range": "0.13 eV, 9% of their mean size (0.13 eV without RPBE)", "signs": "agree"}, "rates": {"about": "By transition-state theory, at kT/h over the highest in free energy of the top and the two sides, with no tunnelling, diffusion or count of equivalent paths. Where two fragments meet, a constant is per site, and is to be multiplied by both coverages. The adsorbate's atoms vibrate harmonically on a rigid slab, with imaginary modes and those under 50 cm⁻¹ raised to that, which understates the entropy of what is loosely bound.", "°C": [200, 300, 400], "forward": {"rev-vdW-DF2_zero_point_change_to_the_top_eV": -0.08, "rev-vdW-DF2_prefactor_over_the_top_at_300_°C_per_s": "2.6e+12", "log10_rate_constant_per_s": {"rev-vdW-DF2": [-13.4, -8.9, -5.7], "r²SCAN+rVV10": [-16.8, -11.7, -8.1], "optB88-vdW": [-12.6, -8.2, -5.1], "RPBE": [-15.4, -10.5, -7.0], "range": [4.2, 3.5, 3.0], "range_without_RPBE": [4.2, 3.5, 3.0]}}, "backward": {"rev-vdW-DF2_zero_point_change_to_the_top_eV": 0.01, "rev-vdW-DF2_prefactor_over_the_top_at_300_°C_per_s": "1.5e+12", "log10_rate_constant_per_s": {"rev-vdW-DF2": [1.0, 2.9, 4.3], "r²SCAN+rVV10": [-1.7, 0.7, 2.4], "optB88-vdW": [1.1, 3.0, 4.3], "RPBE": [-0.6, 1.6, 3.2], "range": [2.8, 2.3, 1.9], "range_without_RPBE": [2.8, 2.3, 1.9]}}}, "in_rev-vdW-DF2": {"apart": {"TaH3(Cp)*": "Ta to 3 Si and 3 Ta; H to 1 Ta; H to 2 Ta; H to 1 Si and 1 Ta", "TaH3*": "Ta to 3 Si and 3 Ta; H to 2 Ta; H to 1 Ta", "(Cp)*": "C to 1 Ta (×2); C to 1 Si"}, "along_the_path": {"before": {"eV_against_the_top_on_the_structures_mesh": -0.08, "parting_Ta1–C4_Å": 2.59, "bonded": "Ta to 3 Si and 3 Ta; C to 1 Si; H to 1 Ta (×3)"}, "top": {"eV_against_the_top_on_the_structures_mesh": 0.0, "parting_Ta1–C4_Å": 2.94, "bonded": "Ta to 3 Si and 3 Ta; C to 1 Si (×2); H to 1 Ta (×3)"}, "after": {"eV_against_the_top_on_the_structures_mesh": -0.24, "parting_Ta1–C4_Å": 3.92, "bonded": "Ta to 3 Si and 3 Ta; C to 1 Si; H to 1 Ta (×3)"}}, "at_the_top": {"bonds_to_the_slab_Å": {"Ta1–Si(s)": [2.43, 2.45, 2.56], "Ta1–Ta(s)": [2.9, 2.95, 2.99], "C4–Si(s)": [2.25], "C8–Si(s)": [2.33], "H12–Ta(s)": [1.92], "H13–Ta(s)": [1.92], "H14–Ta(s)": [1.99]}, "own_bonds_Å": {"C2–C4": 1.46, "C4–C6": 1.43, "C6–C8": 1.42, "C2–C10": 1.38, "C8–C10": 1.46, "Ta1–H12": 1.96, "Ta1–H13": 1.95, "Ta1–H14": 1.94}, "bader_charge_e": -0.84, "bader_charges_e": {"Ta1": 0.96, "C2": -0.05, "C4": -0.25, "C6": -0.04, "C8": -0.21, "C10": -0.06}, "work_function_eV": {"clean": 4.94, "with_it": 4.43}, "d_band_centre_of_the_bonded_atoms_when_clean_eV": 0.61, "largest_move_of_a_slab_atom_Å": 0.64, "wavenumbers_cm-1": "86i 78 101 122 138 144 174 177 194 544 553 589 606 694 715 750 776 787 817 876 902 941 975 1026 1041 1082 1089 1137 1161 1215 1224 1235 1292 1311 1326 1375 1449 2727 3078 3115 3133 3139", "structure_Å": "Ta1 0.00 0.00 0.56; C2 -3.31 1.52 2.15; H3 -3.76 0.52 2.17; C4 -1.88 1.78 1.96; H5 -1.11 1.10 2.39; C6 -1.72 3.20 2.00; H7 -0.77 3.72 1.94; C8 -3.00 3.80 2.12; H9 -3.14 4.80 2.54; C10 -3.97 2.72 2.27; H11 -5.04 2.85 2.41; H12 1.88 -0.20 1.07; H13 0.76 1.78 0.73; H14 -1.67 -0.96 0.79; Si(s) 0.31 -0.24 -1.97; Ta(s) -2.02 -1.32 -1.13; Ta(s) 1.10 2.21 -1.11; Ta(s) 2.53 -0.68 -0.67; Si(s) -1.75 1.46 -0.27; Si(s) 0.36 -2.40 0.25; Si(s) -3.66 4.58 0.03"}}, "doubts": ["Some of these results are doubtful; see the notes after them."], "notes_on_the_results": {"doubts": ["TaH3(Cp)* moves an atom of the slab by 1.56 Å, so it doesn't simply lie on the face as that was cut.", "TaH3* moves an atom of the slab by 1.37 Å, so it doesn't simply lie on the face as that was cut."]}, "run_times": ["a search for a fragment's poses with the learned potential PET-MAD (101 atoms): 655 s on 16 vCPUs (AMD EPYC).", "a search for a step's saddles with the learned potential PET-MAD (101 atoms): 1,660 s on 16 vCPUs (Intel Xeon).", "rev-vdW-DF2 search for a saddle and its ends in our DFT code, with the learned potential PET-MAD choosing the steps, 2 runs (101 atoms): 1,127 to 2,408 s each on 16 vCPUs (Intel Xeon).", "rev-vdW-DF2 relaxation of a slab in our DFT code (87 atoms): 36 s on 16 vCPUs (AMD EPYC).", "rev-vdW-DF2 single point on a slab in our DFT code, with a search for lower electronic states, 3 runs (87 to 101 atoms): 24 to 955 s each on 16 vCPUs (AMD EPYC, Intel Xeon).", "r²SCAN+rVV10 single point on a slab in our DFT code, with a search for lower electronic states, 2 runs (87 to 101 atoms): 135 to 182 s each on 16 vCPUs (AMD EPYC).", "optB88-vdW single point on a slab in our DFT code, with a search for lower electronic states, 2 runs (87 to 101 atoms): 43 to 60 s each on 16 vCPUs (AMD EPYC).", "RPBE single point on a slab in our DFT code, with a search for lower electronic states, 2 runs (87 to 101 atoms): 48 to 50 s each on 16 vCPUs (AMD EPYC).", "searches for saddles and their ends with a learned potential, and not DFT (101 atoms): 26 s on one shared H100.", "rev-vdW-DF2 force constants of an adsorbate by finite differences in our DFT code, 3 runs (101 atoms): 684 to 1,937 s each on 16 vCPUs (AMD EPYC, Intel Xeon)."]}